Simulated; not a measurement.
{"formula": "Sr2LaIrO6", "space_group": "R-3", "property": "lattice thermal conductivity", "of": {"temperature_K": 300}, "method": {"name": "the phonons' Boltzmann equation with three-phonon, four-phonon and isotope scattering but none by electrons or spins, and wave-like tunnelling between branches, on forces from r²SCAN", "program": "The DFT code, phono3py 4.13 and FourPhonon 1.3, with our own scripts for the force constants", "known_error": "In our test on six metals, against the lattice's part in published calculations that have the electrons' scattering, three came within 15% and three were about 2 to 4 times too high, and four carbides and nitrides that we checked for their high values were 4 to 9 times too high."}, "notes": ["The crystal is taken as perfectly ordered, and any mixing of its elements on one kind of site, as in a solid solution, would usually lower the conductivity, and greatly if their masses differ widely.", "The conductivity is a mean over directions, for the perfect lattice as it is at 0 K, whether or not that survives to this temperature.", "The force constants were fitted to the forces in 142 randomly displaced supercells, without the long-range forces of Born charges, which need a gap.", "The forces are those of the ferromagnetic state that was calculated, at 0 K. Heat that the spins carry is left out, and so is their scattering of phonons. That scattering would lower the lattice's part, above all where the spins are disordered.", "In r²SCAN the crystal has no gap, or one of under 0.1 eV. Heat that electrons carry, which is most of a good metal's, is left out, and so is their scattering of phonons. In our test, InAs, InSb and black phosphorus, whose calculated gaps are under 0.1 eV, came within 13% of their measured conductivities. Cu, TiC and θ-TaN came within 15% of the lattice's part in published calculations that have that scattering, but W was 4 times as high. Al was about 2 to 3.5 times as high as published even without it. TiN, HfN, TaC and NbC, which were checked for their high values, were 4 to 9 times as high as published lattice parts.", "The strongest bonds set the cubic forces' share, which says little of a loosely held atom.", "The carriers' medians are weighted by the heat that each mode carries, and that of the free path needn't be the product of the other two. These medians follow whichever modes still carry the heat, so more scattering can raise them.", "Branches are counted from the lowest at each wavevector.", "The phonons' mesh has 1,215 wavevectors, and a listed mode's share of the heat is that of all its equivalent wavevectors together. The modes nearest Γ also stand for the longer waves that the mesh misses, so their shares, and those of the lowest frequencies, depend on the mesh. The four-phonon rates are sampled at random, so the lifetime and share of a mode that is scattered mostly that way can be far off.", "Tunnelling between branches is in the conductivity, and is left out of the shares of the heat and of the medians.", "The heat capacity and the diffusivity too are the vibrations' alone.", "The supercells' electrons are smeared by 0.2 eV, which weakens any anomaly that comes from the Fermi surface.", "Wavevectors q are in the reciprocal axes of the conventional cell.", "The values leave out spin–orbit coupling.", "The remaining notes are on the crystal's structure and ground state.", "Without a U, r²SCAN can turn an insulating oxide or halide with moments into a metal.", "The magnetic orders were compared without spin–orbit coupling, which is strong on Ir, and can change which is lowest.", "r²SCAN can give a metal moments that are too large, or that the real one lacks, and can choose the wrong order."], "caution": "Some of these results are doubtful; see the notes after them.", "values": {"conductivity_W_per_m_K": 1.9, "conductivity_by_axis_W_per_m_K": {"a": 2.0, "b": 2.0, "c": 1.7}, "isotopically_pure_conductivity_W_per_m_K": 1.9, "conductivity_in_100_nm_grains_W_per_m_K": 1.7, "conductivity_by_axis_within_one_100_nm_grain_W_per_m_K": {"a": 1.8, "b": 1.8, "c": 1.4}, "frequency_below_which_heat_is_carried_in_100_nm_grains_cm-1": {"50%": 69, "90%": 316}, "percent_of_heat_by_the_lowest_three_branches_in_100_nm_grains": 60, "lattice_thermal_diffusivity_mm2_per_s": 0.8, "isochoric_heat_capacity_MJ_per_m3_K": 2.36, "heat_carriers": {"median_free_path_nm": 4.8, "median_speed_km_per_s": 2.3, "median_lifetime_ps": 2.1, "percent_of_heat_capacity_that_carries_half_the_heat": 1.9}, "frequency_below_which_heat_is_carried_cm-1": {"50%": 56, "90%": 269}, "percent_of_heat_by_frequency_cm-1": {"0 to 50": 44, "50 to 100": 26, "100 to 150": 15, "150 to 200": 4, "200 to 250": 0, "250 to 300": 1, "300 to 350": 2, "350 to 400": 2, "over 400": 5}, "percent_of_heat_by_branch": {"1": 18, "2": 23, "3": 25, "4": 2, "5": 3, "6": 3, "7 to 30": 27}, "modes_that_carry_the_most_heat": [{"branch": 3, "at": "q = (0, 0, 1/5)", "equivalent_wavevectors": 2, "frequency_cm-1": 24, "speed_km_per_s": 4.9, "lifetime_ps": 50, "percent_of_heat": 4.9}, {"branch": 3, "at": "q = (1/9, 0, 0)", "equivalent_wavevectors": 6, "frequency_cm-1": 40, "speed_km_per_s": 5.5, "lifetime_ps": 8.6, "percent_of_heat": 4.8}, {"branch": 2, "at": "q = (1/9, 0, 0)", "equivalent_wavevectors": 6, "frequency_cm-1": 19, "speed_km_per_s": 3.0, "lifetime_ps": 25, "percent_of_heat": 4.0}, {"branch": 3, "at": "q = (0, 1/9, 1/5)", "equivalent_wavevectors": 6, "frequency_cm-1": 47, "speed_km_per_s": 5.2, "lifetime_ps": 6.5, "percent_of_heat": 2.6}, {"branch": 2, "at": "q = (1/9, 0, 1/5)", "equivalent_wavevectors": 6, "frequency_cm-1": 27, "speed_km_per_s": 3.0, "lifetime_ps": 18, "percent_of_heat": 2.4}, {"branch": 3, "at": "q = (1/9, 0, 1/5)", "equivalent_wavevectors": 6, "frequency_cm-1": 40, "speed_km_per_s": 4.5, "lifetime_ps": 5.8, "percent_of_heat": 1.8}, {"branch": 1, "at": "q = (1/9, 0, 1/5)", "equivalent_wavevectors": 6, "frequency_cm-1": 24, "speed_km_per_s": 2.8, "lifetime_ps": 13, "percent_of_heat": 1.5}, {"branch": 2, "at": "q = (0, 1/9, 1/5)", "equivalent_wavevectors": 6, "frequency_cm-1": 21, "speed_km_per_s": 2.7, "lifetime_ps": 13, "percent_of_heat": 1.4}], "heat_capacity_weighted_anharmonic_linewidth_percent_of_frequency": 4.9, "cubic_forces_at_classical_thermal_displacements_percent_of_harmonic": 16, "four_phonon_percent_of_heat_carrying_phonons_scattering": 17, "tunnelling_percent_of_conductivity": 20}, "structure": {"cell": {"a": 6.058, "c": 13.977}, "sites": [["Sr", "6c", 0, 0, 0.2637], ["La", "3a", 0, 0, 0], ["Ir", "3b", 0, 0, 0.5], ["O", "18f", 0.0402, 0.4351, 0.2467]], "relaxed_in": "r²SCAN", "starting_structure": "a calculated one, made by putting other elements into a structure from the Materials Project or the Crystallography Open Database and relaxing it with the learned potential PET-OMat"}, "ground_state": {"method": "r²SCAN", "program": "dft", "energy_above_hull_meV_per_atom": 40, "magnetic_order": "ferromagnetic"}, "notes_on_the_results": {"notes": ["The conductivity would be 17% higher without four-phonon scattering, and 1% lower in the relaxation-time approximation.", "Our own correction for the longest sound waves, which phono3py's mesh samples poorly, gives 8% of the conductivity.", "The grains' walls are taken to scatter every phonon. The conductivity in grains includes 0.38 W/(m K) of tunnelling, which was calculated again with the walls' scattering added to the modes' widths. The values by axis within one grain include tunnelling.", "Tunnelling isn't calculated again for the mean values without four-phonon scattering and with one isotope of each element, but is held at 0.38 W/(m K).", "By the fitted force constants, the lowest optical mode at Γ is 101 cm⁻¹, with 57% of its kinetic energy on O and 43% on Sr; and the lowest mode of the waves that double the cell, at q = (1/2, 0, 1/2), is 32 cm⁻¹, moving the atoms mostly perpendicular to c, with 47% of its kinetic energy on Sr, 27% on O and 26% on La. Under 40 cm⁻¹ the fit can be off by tens of cm⁻¹, and can hide a weak instability. A mode can be low because its atoms are heavy, so these shares needn't show which atom is held most loosely.", "At 300 K its phonons are strongly damped. Heat then also shifts their frequencies, which is left out, and can change the value by a third or more.", "A separate calculation of its harmonic spectrum, by frozen waves, found no imaginary mode at its own wavevectors.", "The remaining notes are on the crystal's structure and ground state.", "Another structure of this formula, one built by analogy with a form of Sr₂CeIrO₆, in space group P2_1/c, lies 6 meV per atom below the crystal.", "The Ir ions lie on a symmetry axis and, by a rough count from the net moment, may have their d level partly filled. Uniform strains that split it led to no clearly lower state, but no run started from a Jahn–Teller distortion that alternates from ion to ion. So r²SCAN could have missed a gap that needs such a distortion, or an order of the orbitals or charges.", "Spin–orbit coupling takes the ground state's density of states at the Fermi level from 0.17 to 0.20 per eV per atom.", "By the formula's charges, its Ir has four 5d electrons, and in an octahedron spin–orbit coupling usually leaves such an ion with no moment (J = 0). So the real crystal may well have no moments on Ir, and no order of them. In our tests K₂OsBr₆ and Ba₂YIrO₆ kept their moments even with the coupling, though both are really non-magnetic (Warzanowski et al., doi:10.1103/PhysRevB.108.125120, 2023; and Hammerath et al., arXiv:1707.06027, 2017)."]}, "run_times": {"this_property": ["Drawing of randomly displaced supercells: 2 s on 4 vCPUs (AMD EPYC).", "r²SCAN single point, 146 runs (spin-polarised): from 17 s (30 atoms, 36 k-points) to 2.8 min (50 atoms, 72 k-points) on 16 vCPUs, summing to 1.8 h.", "phono3py and FourPhonon, phonon Boltzmann transport with three-phonon scattering and randomly sampled four-phonon processes, after a fit of force constants to given forces (10 atoms, 1,215 three-phonon q-points): 3.8 min on 16 vCPUs (Intel Xeon).", "Together these used 29 vCPU-hours."]}}